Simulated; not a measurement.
{"formula": "K6MnTe4", "space_group": "P6_3mc", "property": "magnetic ground state among collinear orders", "method": {"name": "r²SCAN+rVV10", "program": "dft", "known_error": "On insulators without a U in our tests, it told rightly whether a magnet has a net moment or is an antiferromagnet in 124 of 135, missed measured ordered moments by 0.4 μB on average, and gave an order to 9 of 22 that really have none. Its competing phases and elements may have used one too. Put on one zero, their energies agreed within 0.13 meV per atom in nine of ten, but about one magnetic run in fifty ended in another state."}, "notes": ["The moments are spins alone, and a site's is that within a sphere whose radius is about 0.4 of its atom's shortest bond.", "The values with spin–orbit coupling rest on a further run, with no atom moved and the spins started along c. All the others leave it out.", "Without a U, the gap in r²SCAN+rVV10 of a compound with moments on an open d shell can be several times too narrow."], "caution": "Some of these results are doubtful; see the notes after them.", "values": {"magnetic_order": "antiferromagnetic", "kind_of_order_is_decided_in_this_method": true, "net_moment_μB_per_formula_unit": 0.0, "site_moments_μB": {"Mn": [4.4, -4.4]}, "with_spin_orbit": {"sizes_of_spin_moments_μB": {"Mn": 4.39}}, "without_it_on_the_same_k_points": {"sizes_of_spin_moments_μB": {"Mn": 4.4}}, "list_of_orders": [{"order": "the ground state's order (spins opposed in all of the Mn–Mn pairs at 7.54 Å)", "energy_meV_per_magnetic_atom": -1.7}, {"order": "spins opposed in 2/3 of the Mn–Mn pairs at 7.54 Å", "energy_meV_per_magnetic_atom": -1.4}, {"order": "spins opposed in half of the Mn–Mn pairs at 7.54 Å", "energy_meV_per_magnetic_atom": -1.2}, {"order": "spins opposed in 1/3 of the Mn–Mn pairs at 7.54 Å", "energy_meV_per_magnetic_atom": -0.9}, {"order": "parallel spins", "energy_meV_per_magnetic_atom": 0}]}, "structure": {"cell": {"a": 10.932, "c": 8.241}, "sites": [["K", "6c", 0.1481, 0.8519, 0], ["K", "6c", 0.4767, 0.5233, 0.3123], ["Mn", "2b", "1/3", "2/3", 0.6938], ["Te", "2b", "1/3", "2/3", 0.0299], ["Te", "6c", 0.194, 0.806, 0.5916]], "relaxed_in": "r²SCAN+rVV10", "starting_structure": "a measured one from the Crystallography Open Database"}, "ground_state": {"method": "r²SCAN+rVV10", "program": "dft", "energy_above_hull_meV_per_atom": 0}, "notes_on_the_results": {"notes": ["By their coarse meshes of k-points, the list's energies can be several meV off.", "Spins are opposed in all of the Mn–Mn pairs at 7.54 Å and in none at 8.24 Å. The spins form alternating (001) layers, 4.1 Å apart. With its spins parallel, the net moment is 5.00 μB per formula unit, which counts the spin outside the spheres too. The spins lie 7.5 Å or more apart and hardly couple, so they would be paramagnetic at all but the lowest temperatures.", "This is the lowest state found from five collinear starts. The list's distances and energies, per Mn, are from rougher runs with fewer k-points, on the structure relaxed from parallel spins. With the full k-points, and relaxed only where that promised a gain, this state lies 1.6 meV per Mn below parallel spins. Relaxing this order promised next to no gain, so its structure is the one to which the parallel start relaxed."]}}